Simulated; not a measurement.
{"step": "RuH2(PF3)* → RuH(PF3)* + H*", "face": "CsCl-type RuSi(110)", "about": "Part of a network of reactions for the thermal atomic layer deposition of RuSi on itself. The slab was cut from the crystal at rev-vdW-DF2's lattice (a = 2.931 Å), and is 6.3 Å thick, with its lowest 50% of atoms held and Ru and Si outermost. In rev-vdW-DF2 it had the lowest surface energy of 8 endings of 5 low-index faces that aren't polar, each in its smallest cell, at chemical potentials midway between those of the film's equilibria with its two neighbouring solids. In rev-vdW-DF2's tests of this slab with Cl, CO and an adatom, a finer k-mesh than the energies' moved an energy of adsorption by up to 0.03 eV (1.5%), a wider cell (where the site was the same) by 0.02 eV (1.1%), and more held layers by 0.04 eV (2.2%), where the percentages are of those energies' mean size. The film is taken to be this form of the crystal, though it may grow in another, or be amorphous.", "method": "Plane-wave PAW DFT in our DFT code. rev-vdW-DF2 made the structures and vibrations, from starts that learned potentials proposed, and r²SCAN+rVV10, optB88-vdW and RPBE are single points on those structures. optB88-vdW is close kin to rev-vdW-DF2, so their agreement shows little, and RPBE has no dispersion, so it binds large fragments too weakly. A star marks what is adsorbed. Each fragment is alone in its cell on a clean face, where a film that grows is crowded and rough. Energies are electronic, with no zero-point energy unless they say so. The slab is Ru32Si32, with its lowest 32 atoms held, in a cell of 0.97 nm² by 25 Å, with a dipole correction. Its k-mesh is 2×2 shifted for structures and 3×3 for energies, which are extrapolated from a Gaussian smearing of 0.2 eV. Each energy had a search for lower electronic states. rev-vdW-DF2's also tested for a magnet, and the other methods have spin only where it found one. Wavenumbers are with the slab held still, so by the reduced mass the stretch of a bond to one of its atoms is too low, by up to about half where that atom is much the lighter. Reactants and products are each at their lowest found, and apart, from runs that aren't among those timed here. Atoms count as bonded within 1.22 times the sum of their covalent radii plus 0.1 Å, and hollows of different stacking aren't told apart.", "search": "The learned potential PET-MAD began 18 scans and 40 guesses with the bonds half made, and refined the lowest, which it also tried at 24 other places. Another learned potential climbed from 32 copies of the lowest tops. DFT tried 3 of the lowest paths, and a lower one may exist. Moves between sites and conformers are taken to be faster than the step. One calculator jumped between all these structures, which is the likely cause of any warning on its trajectory's energy.", "known_errors": ["Against 15 barriers of small molecules on Ru, Rh, Ir and NiAl, derived from measurements (three are those of functionals that match molecular beams, one of them RPBE), the mean absolute error was 0.41 eV (46% of the mean size) in rev-vdW-DF2, 0.50 (55%) in r²SCAN+rVV10, 0.35 (39%) in optB88-vdW and 0.16 (18%) in RPBE. On average rev-vdW-DF2 put the 7 from the gas 0.56 eV (77%) too low, the 5 splittings on the surface 0.29 eV (31%) too low and the 3 recombinations 0.28 eV (22%) too high. In rev-vdW-DF2, 29 differences between them of over 0.2 eV (0.87 on average) were 58% off, and 86% had the right sign. So rev-vdW-DF2 missed our pass mark (0.2 eV and 25%, with differences under 50% off and 85% right in sign). RPBE met it. Trends between faces are barely tested. No measured case had a halogen, a precursor or a large ligand, or was on Mo or a silicide.", "In all 26 whole reactions that were checked against tabulated enthalpies (of metal halides, carbonyls and RuO₄), all four methods put the way from the gaseous precursor to the film too far uphill, by a mean 1.6 to 1.9 eV a molecule (47% to 57% of the mean size). Their spread doesn't show this error, and how it's shared among the steps is unknown.", "A random 162 steps were searched again on PET-MAD alone, about three times as hard and from another seed. In rev-vdW-DF2 its top was over 0.1 eV lower (about 14% of a typical barrier) in 24, and that much higher in 11. Only 10 of the lower ones were converged saddles that lead to the products, and those were at most 0.5 eV lower.", "As a test of the program alone, VASP made r²SCAN+rVV10 single points on the same structures for 1099 steps of smaller fragments without spin. Its barriers differed from our DFT code's by a mean 0.004 eV (0.6% of their mean size), and by at most 0.03."], "outcome": "The top is a saddle that was converged on DFT's forces, with a negative curvature along its mode. DFT relaxations from its two sides gave the structures before and after it. Those could stop at 0.05 eV/Å, so either may be a shelf and no true minimum.", "top_above_the_reactants_eV": {"rev-vdW-DF2": 0.51, "r²SCAN+rVV10": 0.59, "optB88-vdW": 0.52, "RPBE": 0.59, "range": "0.08 eV, 14% of their mean size (0.08 eV without RPBE)"}, "reaction_energy_eV": {"rev-vdW-DF2": 0.2, "r²SCAN+rVV10": 0.23, "optB88-vdW": 0.19, "RPBE": 0.24, "range": "0.05 eV, 23% of their mean size (0.04 eV without RPBE)", "signs": "agree"}, "rates": {"about": "By transition-state theory, at kT/h over the highest in free energy of the top and the two sides, with no tunnelling, diffusion or count of equivalent paths. Where two fragments meet, a constant is per site, and is to be multiplied by both coverages. The adsorbate's atoms vibrate harmonically on a rigid slab, with imaginary modes and those under 50 cm⁻¹ raised to that, which understates the entropy of what is loosely bound.", "°C": [200, 300, 400], "forward": {"rev-vdW-DF2_zero_point_change_to_the_top_eV": -0.08, "rev-vdW-DF2_prefactor_over_the_top_at_300_°C_per_s": "6.1e+12", "log10_rate_constant_per_s": {"rev-vdW-DF2": [8.1, 9.0, 9.6], "r²SCAN+rVV10": [7.3, 8.3, 9.0], "optB88-vdW": [8.0, 8.9, 9.5], "RPBE": [7.3, 8.3, 9.0], "range": [0.8, 0.7, 0.6], "range_without_RPBE": [0.8, 0.7, 0.6]}}, "backward": {"rev-vdW-DF2_zero_point_change_to_the_top_eV": -0.06, "rev-vdW-DF2_prefactor_over_the_top_at_300_°C_per_s": "3.1e+12", "log10_rate_constant_per_s": {"rev-vdW-DF2": [9.8, 10.3, 10.6], "r²SCAN+rVV10": [9.2, 9.8, 10.3], "optB88-vdW": [9.6, 10.1, 10.5], "RPBE": [9.4, 10.0, 10.4], "range": [0.6, 0.5, 0.3], "range_without_RPBE": [0.6, 0.5, 0.3]}}}, "in_rev-vdW-DF2": {"apart": {"RuH2(PF3)*": "Ru to 2 Ru and 2 Si; H to 1 Ru (×2)", "RuH(PF3)*": "Ru to 2 Ru and 2 Si; H to 1 Ru", "H*": "H to 1 Ru"}, "along_the_path": {"before": {"eV_against_the_top_on_the_structures_mesh": -0.01, "parting_Ru1–H7_Å": 1.85, "bonded": "Ru to 2 Ru and 2 Si; H to 1 Ru (×2)"}, "top": {"eV_against_the_top_on_the_structures_mesh": 0.0, "parting_Ru1–H7_Å": 2.1, "bonded": "Ru to 2 Ru and 2 Si; H to 1 Ru (×2)"}, "after": {"eV_against_the_top_on_the_structures_mesh": -0.2, "parting_Ru1–H7_Å": 3.62, "bonded": "Ru to 2 Ru and 2 Si; H to 1 Ru (×2)"}}, "at_the_top": {"bonds_to_the_slab_Å": {"Ru1–Si(s)": [2.23, 2.39], "Ru1–Ru(s)": [2.74, 2.95], "H6–Ru(s)": [1.74], "H7–Ru(s)": [1.8]}, "own_bonds_Å": {"Ru1–P3": 2.2, "F2–P3": 1.59, "P3–F4": 1.59, "P3–F5": 1.59, "Ru1–H6": 1.83}, "bader_charge_e": -0.95, "bader_charges_e": {"Ru1": -0.42, "F2": -0.79, "P3": 2.29, "F4": -0.81, "F5": -0.81, "H6": -0.22, "H7": -0.19}, "work_function_eV": {"clean": 5.14, "with_it": 5.47}, "d_band_centre_of_the_bonded_atoms_when_clean_eV": -1.33, "largest_move_of_a_slab_atom_Å": 0.24, "wavenumbers_cm-1": "60i 35 42 71 102 151 175 202 220 277 342 352 443 490 574 781 794 806 1033 1096 1418", "structure_Å": "Ru1 0.00 0.00 1.65; F2 0.76 -1.08 4.57; P3 1.18 -1.22 3.05; F4 2.74 -1.02 3.27; F5 1.20 -2.81 3.01; H6 -1.13 1.43 1.59; H7 -1.90 -0.85 1.38; Si(s) -0.48 -1.25 -0.13; Si(s) 1.22 1.35 0.10; Ru(s) -1.43 1.53 -0.12; Ru(s) 2.10 -1.07 -0.13; Ru(s) -2.97 -1.01 -0.06"}}, "run_times": ["a search for a fragment's poses with the learned potential PET-MAD (71 atoms): 482 s on 16 vCPUs (AMD EPYC).", "a search for a step's saddles with the learned potential PET-MAD (71 atoms): 1,665 s on 16 vCPUs (Intel Xeon).", "rev-vdW-DF2 search for a saddle and its ends in our DFT code, with the learned potential PET-MAD choosing the steps, 2 runs (71 atoms): 165 to 1,426 s each on 16 vCPUs (Intel Xeon).", "rev-vdW-DF2 relaxation of a slab in our DFT code (64 atoms): 22 s on 16 vCPUs (AMD EPYC).", "rev-vdW-DF2 single point on a slab in our DFT code, with a search for lower electronic states, 3 runs (64 to 71 atoms): 13 to 173 s each on 16 vCPUs (AMD EPYC).", "r²SCAN+rVV10 single point on a slab in our DFT code, with a search for lower electronic states, 2 runs (64 to 71 atoms): 79 to 143 s each on 16 vCPUs (AMD EPYC, Intel Xeon).", "optB88-vdW single point on a slab in our DFT code, with a search for lower electronic states, 2 runs (64 to 71 atoms): 22 to 37 s each on 16 vCPUs (AMD EPYC).", "RPBE single point on a slab in our DFT code, with a search for lower electronic states, 2 runs (64 to 71 atoms): 19 to 67 s each on 16 vCPUs (AMD EPYC, Intel Xeon).", "searches for saddles and their ends with a learned potential, and not DFT (71 atoms): 34 s on one shared H100.", "rev-vdW-DF2 force constants of an adsorbate by finite differences in our DFT code, 2 runs (71 atoms): 230 to 326 s each on 16 vCPUs (AMD EPYC, Intel Xeon)."]}